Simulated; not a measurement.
{"step": "CoCl2* + Si* → CoCl* + SiCl*", "face": "CoSi₂(111)", "about": "Part of a network of reactions for the thermal atomic layer deposition of CoSi2 on itself. The slab was cut from the crystal at rev-vdW-DF2's lattice (a = 5.349 Å), and is 10.7 Å thick, with its lowest 50% of atoms held and Si outermost. In rev-vdW-DF2 it had the lowest surface energy of 18 endings of 9 low-index faces that aren't polar, each in its smallest cell, at chemical potentials midway between those of the film's equilibria with its two neighbouring solids. In rev-vdW-DF2's tests of this slab with Cl, CO and an adatom, a finer k-mesh than the energies' moved an energy of adsorption by up to 0.02 eV (1.6%), a wider cell (where the site was the same) by 0.01 eV (1.2%), and more held layers by 0.09 eV (7.5%), where the percentages are of those energies' mean size.", "method": "Plane-wave PAW DFT in our DFT code. rev-vdW-DF2 made the structures and vibrations, from starts that learned potentials proposed, and r²SCAN+rVV10, optB88-vdW and RPBE are single points on those structures. optB88-vdW is close kin to rev-vdW-DF2, so their agreement shows little, and RPBE has no dispersion, so it binds large fragments too weakly. A star marks what is adsorbed. Each fragment is alone in its cell on a clean face, where a film that grows is crowded and rough. Energies are electronic, with no zero-point energy unless they say so. The slab is Co36Si72, with its lowest 54 atoms held, in a cell of 1.12 nm² by 27.5 Å, with a dipole correction. Its k-mesh is 2×2 shifted for structures and 3×3 shifted for energies, which are extrapolated from a Gaussian smearing of 0.2 eV. Each energy had a search for lower electronic states. rev-vdW-DF2's also tested for a magnet, and the other methods have spin only where it found one. Wavenumbers are with the slab held still, so by the reduced mass the stretch of a bond to one of its atoms is too low, by up to about half where that atom is much the lighter. Reactants and products are each at their lowest found, and apart, from runs that aren't among those timed here. For a metal complex that any cycle doses, a whole silane, H2, O2, O3 and N2O, that is only among the forms in which it lands from the gas. Atoms count as bonded within 1.22 times the sum of their covalent radii plus 0.1 Å, and hollows of different stacking aren't told apart.", "search": "The learned potential PET-MAD began 18 scans and 40 guesses with the bonds half made, and refined the lowest, which it also tried at 24 other places. Another learned potential climbed from 32 copies of the lowest tops. DFT tried 4 of the lowest paths, and a lower one may exist. Moves between sites and conformers are taken to be faster than the step. One calculator jumped between all these structures, which is the likely cause of any warning on its trajectory's energy.", "known_errors": ["Against 15 barriers of small molecules on Ru, Rh, Ir and NiAl, derived from measurements (three are those of functionals that match molecular beams, one of them RPBE), the mean absolute error was 0.41 eV (46% of the mean size) in rev-vdW-DF2, 0.50 (55%) in r²SCAN+rVV10, 0.35 (39%) in optB88-vdW and 0.16 (18%) in RPBE. On average rev-vdW-DF2 put the 7 from the gas 0.56 eV (77%) too low, the 5 splittings on the surface 0.29 eV (31%) too low and the 3 recombinations 0.28 eV (22%) too high. In rev-vdW-DF2, 29 differences between them of over 0.2 eV (0.87 on average) were 58% off, and 86% had the right sign. So rev-vdW-DF2 missed our pass mark (0.2 eV and 25%, with differences under 50% off and 85% right in sign). RPBE met it. Trends between faces are barely tested. No measured case had a halogen, a precursor or a large ligand, or was on Mo or a silicide.", "In all 26 whole reactions that were checked against tabulated enthalpies (of metal halides, carbonyls and RuO₄), all four methods put the way from the gaseous precursor to the film too far uphill, by a mean 1.6 to 1.9 eV a molecule (47% to 57% of the mean size). Their spread doesn't show this error, and how it's shared among the steps is unknown.", "A random 162 steps were searched again on PET-MAD alone, about three times as hard and from another seed. In rev-vdW-DF2 its top was over 0.1 eV lower (about 14% of a typical barrier) in 24, and that much higher in 11. Only 10 of the lower ones were converged saddles that lead to the products, and those were at most 0.5 eV lower.", "As a test of the program alone, VASP made r²SCAN+rVV10 single points on the same structures for 1099 steps of smaller fragments without spin. Its barriers differed from our DFT code's by a mean 0.004 eV (0.6% of their mean size), and by at most 0.03."], "outcome": "The top is a saddle that was converged on DFT's forces, with a negative curvature along its mode. DFT relaxations from its two sides gave the structures before and after it. Those could stop at 0.05 eV/Å, so either may be a shelf and no true minimum.", "top_above_the_reactants_eV": {"rev-vdW-DF2": 0.51, "r²SCAN+rVV10": 0.58, "optB88-vdW": 0.41, "RPBE": 0.56, "range": "0.17 eV, 33% of their mean size (0.17 eV without RPBE)"}, "reaction_energy_eV": {"rev-vdW-DF2": -0.31, "r²SCAN+rVV10": -0.45, "optB88-vdW": -0.29, "RPBE": -0.54, "range": "0.25 eV, 63% of their mean size (0.16 eV without RPBE)", "signs": "agree"}, "rates": {"about": "By transition-state theory, at kT/h over the highest in free energy of the top and the two sides, with no tunnelling, diffusion or count of equivalent paths. Where two fragments meet, a constant is per site, and is to be multiplied by both coverages. The adsorbate's atoms vibrate harmonically on a rigid slab, with imaginary modes and those under 50 cm⁻¹ raised to that, which understates the entropy of what is loosely bound.", "°C": [200, 300, 400], "forward": {"rev-vdW-DF2_zero_point_change_to_the_top_eV": -0.01, "rev-vdW-DF2_prefactor_over_the_top_at_300_°C_per_s": "5.6e+12", "log10_rate_constant_per_s": {"rev-vdW-DF2": [7.4, 8.4, 9.0], "r²SCAN+rVV10": [6.6, 7.7, 8.5], "optB88-vdW": [8.5, 9.2, 9.8], "RPBE": [6.9, 7.9, 8.7], "range": [1.9, 1.5, 1.3], "range_without_RPBE": [1.9, 1.5, 1.3]}}, "backward": {"rev-vdW-DF2_zero_point_change_to_the_top_eV": -0.03, "rev-vdW-DF2_prefactor_over_the_top_at_300_°C_per_s": "9.4e+12", "log10_rate_constant_per_s": {"rev-vdW-DF2": [4.5, 6.0, 7.1], "r²SCAN+rVV10": [2.3, 4.2, 5.5], "optB88-vdW": [5.8, 7.1, 8.0], "RPBE": [1.6, 3.6, 5.0], "range": [4.2, 3.5, 3.0], "range_without_RPBE": [3.5, 2.9, 2.5]}}}, "in_rev-vdW-DF2": {"apart": {"CoCl2*": "Co to 3 Co and 4 Si; Cl to 1 Si (×2)", "Si*": "Si to 3 Co and 4 Si", "CoCl*": "Co to 3 Co and 4 Si; Cl to 1 Si", "SiCl*": "Si to 3 Co and 4 Si"}, "along_the_path": {"before": {"eV_against_the_top_on_the_structures_mesh": -0.43, "parting_Co1–Cl3_Å": 2.36, "forming_Cl3–Si4_Å": 4.86, "bonded": "Co to 3 Co and 4 Si; Cl to 1 Si (×2); Si to 3 Co and 4 Si"}, "top": {"eV_against_the_top_on_the_structures_mesh": 0.0, "parting_Co1–Cl3_Å": 3.5, "forming_Cl3–Si4_Å": 2.96, "bonded": "Co to 3 Co and 4 Si; Cl to 1 Si (×2); Si to 1 Co and 2 Si"}, "after": {"eV_against_the_top_on_the_structures_mesh": -0.31, "parting_Co1–Cl3_Å": 4.35, "forming_Cl3–Si4_Å": 2.1, "bonded": "Co to 3 Co and 4 Si; Cl to 1 Si; Si to 1 Co and 2 Si"}}, "at_the_top": {"bonds_to_the_slab_Å": {"Co1–Si(s)": [2.24, 2.29, 2.31, 2.35], "Co1–Co(s)": [2.49, 2.55, 2.55], "Cl2–Si(s)": [2.27], "Cl3–Si(s)": [2.19], "Si4–Si(s)": [2.44, 2.46], "Si4–Co(s)": [2.55]}, "own_bonds_Å": {"Co1–Cl2": 2.31}, "bader_charge_e": -1.05, "bader_charges_e": {"Co1": -0.08, "Cl2": -0.6, "Cl3": -0.69, "Si4": 0.32}, "work_function_eV": {"clean": 5.15, "with_it": 5.29}, "d_band_centre_of_the_bonded_atoms_when_clean_eV": -1.26, "moment_of_the_cell_μB": 0.64, "largest_move_of_a_slab_atom_Å": 0.36, "wavenumbers_cm-1": "109i 61 67 81 109 169 199 210 216 236 254 280", "structure_Å": "Co1 0.00 0.00 0.67; Cl2 0.02 -1.62 2.32; Cl3 -2.64 1.51 2.41; Si4 -5.05 2.92 1.41; Si(s) -0.02 0.00 -1.56; Co(s) -1.90 -1.05 -0.65; Co(s) 1.85 -1.09 -0.69; Co(s) -0.07 2.14 -0.60; Si(s) -0.03 -2.25 0.14; Si(s) -2.01 1.16 0.34; Si(s) 1.91 1.14 0.13; Co(s) -3.83 2.20 -0.71; Si(s) -5.70 1.05 -0.04; Si(s) -3.76 4.41 -0.03"}}, "run_times": ["a search for a fragment's poses with the learned potential PET-MAD (111 atoms): 1,272 s on 16 vCPUs (AMD EPYC).", "a search for a step's saddles with the learned potential PET-MAD (112 atoms): 1,961 s on 16 vCPUs (AMD EPYC).", "rev-vdW-DF2 search for a saddle and its ends in our DFT code, with the learned potential PET-MAD choosing the steps, 2 runs (112 atoms): 1,405 to 1,930 s each on 16 vCPUs (AMD EPYC).", "rev-vdW-DF2 relaxation of a slab in our DFT code (108 atoms): 32 s on 16 vCPUs (AMD EPYC).", "rev-vdW-DF2 single point on a slab in our DFT code, with a search for lower electronic states, 2 runs (108 atoms): 19 to 245 s each on 16 vCPUs (AMD EPYC).", "r²SCAN+rVV10 single point on a slab in our DFT code, with a search for lower electronic states (108 atoms): 115 s on 16 vCPUs (AMD EPYC).", "optB88-vdW single point on a slab in our DFT code, with a search for lower electronic states (108 atoms): 45 s on 16 vCPUs (AMD EPYC).", "RPBE single point on a slab in our DFT code, with a search for lower electronic states (108 atoms): 34 s on 16 vCPUs (AMD EPYC).", "searches for saddles and their ends with a learned potential, and not DFT (112 atoms): 7 s on one shared H100.", "rev-vdW-DF2 single point on a slab in our DFT code, with a search for lower electronic states (112 atoms): 458 s on 32 vCPUs (AMD EPYC).", "r²SCAN+rVV10 single point on a slab in our DFT code, with a search for lower electronic states (112 atoms): 411 s on 32 vCPUs (AMD EPYC).", "optB88-vdW single point on a slab in our DFT code, with a search for lower electronic states (112 atoms): 268 s on 32 vCPUs (AMD EPYC).", "RPBE single point on a slab in our DFT code, with a search for lower electronic states (112 atoms): 163 s on 32 vCPUs (AMD EPYC).", "rev-vdW-DF2 force constants of an adsorbate by finite differences in our DFT code (112 atoms): 844 s on 16 vCPUs (AMD EPYC)."]}